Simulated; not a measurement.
{"series": "A free film of a compound in the phase monoclinic (P2₁/c) with (001) faces, 12 layers of cations thick, at its crystal's own lattice, bare", "what_changes": "the compound", "about": "These values are gathered from the members' own records, and the series may have further members that aren't given here. A pair of members is compared in the methods that have both. The methods disagree on it if two put it in opposite orders, each by more than any stated margin, and it's otherwise too close to tell if one is within that margin. Signs are counted likewise. A percentage is null where the mean size is within the margin. Agreement between methods doesn't show that they're right.", "quantities": [{"quantity": "the mean surface energy of its two faces, in J/m²", "methods_and_checks": ["Single points, in VASP unless another code is named, on r²SCAN+rVV10 structures that the learned potential PET-MAD searched, at 0 K with static nuclei. One-shot HSE06 is HSE06's energy and levels on r²SCAN+rVV10's orbitals, without self-consistency. r²SCAN+rVV10's bare surface energies, as means over Wulff shapes, against 17 measured on oxides, nearly all by calorimetry on powders: 28% off on average (our mark is 25%), and 7 are too large in size; the changes between them are 79% off (mark 50%), and 37 of 49 go the right way. This missed our marks. The measurements disagree too: monoclinic ZrO2 has 3.45 J/m² by its heat of solution (Radha et al., 2009), and 1.93 by that of adsorbing water (Drazin and Castro, 2015). r²SCAN+rVV10's shifts of the outer atoms, against 18 from diffraction on TiO2, Al2O3, MgO and ZnO: 64% off on average (our mark is 40%), and 12 are too large in size; 16 of 18 have the right sign. This missed our marks. A search with twice the effort, from another seed, found a lower form, by over 0.02 J/m², in 0 of 40 bare films that keep their phase. The largest gain was 0.00 J/m², or 0% of their mean surface energy. The records give the forms so found, but a film with no such start may have missed as much."], "members": [{"member": "HfO2", "r²SCAN+rVV10": 2.039, "r²SCAN": 1.773, "PBEsol": 1.702, "LDA": 1.984, "one-shot HSE06": 1.622}, {"member": "ZrO2", "r²SCAN+rVV10": 1.834, "r²SCAN": 1.585, "PBEsol": 1.55, "LDA": 1.841, "one-shot HSE06": 1.476}, {"member": "Hf0.5Zr0.5O2", "r²SCAN+rVV10": 1.932, "r²SCAN": 1.672, "PBEsol": 1.623, "LDA": 1.916, "one-shot HSE06": 1.545}], "agreement": {"margin": 0.02, "all methods": {"on_each_member's_sign": {"agree": 3, "disagree": 0}, "on_each_pair's_order": {"agree": 3, "disagree": 0}}, "r²SCAN against r²SCAN+rVV10": {"on_each_member's_sign": {"agree": 3, "disagree": 0}, "on_each_pair's_order": {"agree": 3, "disagree": 0}, "mean_difference": -0.258, "mean_absolute_difference_as_percent_of_the_mean_size": 13.4, "mean_absolute_difference_in_changes_between_members_as_percent_of_their_mean_size": 8.3}, "PBEsol against r²SCAN+rVV10": {"on_each_member's_sign": {"agree": 3, "disagree": 0}, "on_each_pair's_order": {"agree": 3, "disagree": 0}, "mean_difference": -0.31, "mean_absolute_difference_as_percent_of_the_mean_size": 16.0, "mean_absolute_difference_in_changes_between_members_as_percent_of_their_mean_size": 25.9}, "LDA against r²SCAN+rVV10": {"on_each_member's_sign": {"agree": 3, "disagree": 0}, "on_each_pair's_order": {"agree": 3, "disagree": 0}, "mean_difference": -0.0213, "mean_absolute_difference_as_percent_of_the_mean_size": 1.3, "mean_absolute_difference_in_changes_between_members_as_percent_of_their_mean_size": 30.2}, "one-shot HSE06 against r²SCAN+rVV10": {"on_each_member's_sign": {"agree": 3, "disagree": 0}, "on_each_pair's_order": {"agree": 3, "disagree": 0}, "mean_difference": -0.387, "mean_absolute_difference_as_percent_of_the_mean_size": 20.0, "mean_absolute_difference_in_changes_between_members_as_percent_of_their_mean_size": 28.8}}}, {"quantity": "the film's energy over the compound's usual crystal, in meV per cation", "methods_and_checks": ["Single points, in VASP unless another code is named, on r²SCAN+rVV10 structures that the learned potential PET-MAD searched, at 0 K with static nuclei. One-shot HSE06 is HSE06's energy and levels on r²SCAN+rVV10's orbitals, without self-consistency. r²SCAN+rVV10's bare surface energies, as means over Wulff shapes, against 17 measured on oxides, nearly all by calorimetry on powders: 28% off on average (our mark is 25%), and 7 are too large in size; the changes between them are 79% off (mark 50%), and 37 of 49 go the right way. This missed our marks. The measurements disagree too: monoclinic ZrO2 has 3.45 J/m² by its heat of solution (Radha et al., 2009), and 1.93 by that of adsorbing water (Drazin and Castro, 2015). r²SCAN+rVV10's shifts of the outer atoms, against 18 from diffraction on TiO2, Al2O3, MgO and ZnO: 64% off on average (our mark is 40%), and 12 are too large in size; 16 of 18 have the right sign. This missed our marks. A search with twice the effort, from another seed, found a lower form, by over 0.02 J/m², in 0 of 40 bare films that keep their phase. The largest gain was 0.00 J/m², or 0% of their mean surface energy. The records give the forms so found, but a film with no such start may have missed as much."], "members": [{"member": "HfO2", "r²SCAN+rVV10": 279.6, "r²SCAN": 243.2, "PBEsol": 233.4, "LDA": 272.0, "one-shot HSE06": 222.4}, {"member": "ZrO2", "r²SCAN+rVV10": 256.2, "r²SCAN": 221.3, "PBEsol": 216.4, "LDA": 257.1, "one-shot HSE06": 206.2}, {"member": "Hf0.5Zr0.5O2", "r²SCAN+rVV10": 267.8, "r²SCAN": 231.6, "PBEsol": 224.7, "LDA": 265.3, "one-shot HSE06": 213.8}], "agreement": {"margin": 3.0, "all methods": {"on_each_member's_sign": {"agree": 3, "disagree": 0}, "on_each_pair's_order": {"agree": 3, "disagree": 0}}, "r²SCAN against r²SCAN+rVV10": {"on_each_member's_sign": {"agree": 3, "disagree": 0}, "on_each_pair's_order": {"agree": 3, "disagree": 0}, "mean_difference": -35.8, "mean_absolute_difference_as_percent_of_the_mean_size": 13.4, "mean_absolute_difference_in_changes_between_members_as_percent_of_their_mean_size": 6.4}, "PBEsol against r²SCAN+rVV10": {"on_each_member's_sign": {"agree": 3, "disagree": 0}, "on_each_pair's_order": {"agree": 3, "disagree": 0}, "mean_difference": -43.0, "mean_absolute_difference_as_percent_of_the_mean_size": 16.1, "mean_absolute_difference_in_changes_between_members_as_percent_of_their_mean_size": 27.4}, "LDA against r²SCAN+rVV10": {"on_each_member's_sign": {"agree": 3, "disagree": 0}, "on_each_pair's_order": {"agree": 3, "disagree": 0}, "mean_difference": -3.07, "mean_absolute_difference_as_percent_of_the_mean_size": 1.4, "mean_absolute_difference_in_changes_between_members_as_percent_of_their_mean_size": 36.3}, "one-shot HSE06 against r²SCAN+rVV10": {"on_each_member's_sign": {"agree": 3, "disagree": 0}, "on_each_pair's_order": {"agree": 3, "disagree": 0}, "mean_difference": -53.7, "mean_absolute_difference_as_percent_of_the_mean_size": 20.1, "mean_absolute_difference_in_changes_between_members_as_percent_of_their_mean_size": 30.8}}}, {"quantity": "the film's gap, in eV", "methods_and_checks": ["Single points, in VASP unless another code is named, on r²SCAN+rVV10 structures that the learned potential PET-MAD searched, at 0 K with static nuclei. One-shot HSE06 is HSE06's energy and levels on r²SCAN+rVV10's orbitals, without self-consistency. The crystals' ionisation energies in HSE06, one-shot or self-consistent, against 9 from photoemission on oxides and GaN: 7% off on average (our mark is 10%), and 3 are too large in size; the changes between them are 71% off (mark 50%), and 24 of 27 go the right way. This missed our marks. A search with twice the effort, from another seed, found a lower form, by over 0.02 J/m², in 0 of 40 bare films that keep their phase. The largest gain was 0.00 J/m², or 0% of their mean surface energy. The records give the forms so found, but a film with no such start may have missed as much. One-shot gaps are wider than self-consistent ones by 10% in TiO2, 32% in CeO2, and within 5% of them in our other compounds that had both."], "members": [{"member": "HfO2", "r²SCAN+rVV10": 4.19, "one-shot HSE06": 5.39}, {"member": "ZrO2", "r²SCAN+rVV10": 3.9, "one-shot HSE06": 5.1}, {"member": "Hf0.5Zr0.5O2", "r²SCAN+rVV10": 3.68, "one-shot HSE06": 4.89}], "agreement": {"margin": 0.05, "one-shot HSE06 against r²SCAN+rVV10": {"on_each_member's_sign": {"agree": 3, "disagree": 0}, "on_each_pair's_order": {"agree": 3, "disagree": 0}, "mean_difference": 1.2, "mean_absolute_difference_as_percent_of_the_mean_size": 30.7, "mean_absolute_difference_in_changes_between_members_as_percent_of_their_mean_size": 2.0}}}, {"quantity": "the crystal's ionisation energy through the film's faces, as their mean, in eV", "methods_and_checks": ["Single points, in VASP unless another code is named, on r²SCAN+rVV10 structures that the learned potential PET-MAD searched, at 0 K with static nuclei. One-shot HSE06 is HSE06's energy and levels on r²SCAN+rVV10's orbitals, without self-consistency. The crystals' ionisation energies in HSE06, one-shot or self-consistent, against 9 from photoemission on oxides and GaN: 7% off on average (our mark is 10%), and 3 are too large in size; the changes between them are 71% off (mark 50%), and 24 of 27 go the right way. This missed our marks. A search with twice the effort, from another seed, found a lower form, by over 0.02 J/m², in 0 of 40 bare films that keep their phase. The largest gain was 0.00 J/m², or 0% of their mean surface energy. The records give the forms so found, but a film with no such start may have missed as much. One-shot gaps are wider than self-consistent ones by 10% in TiO2, 32% in CeO2, and within 5% of them in our other compounds that had both."], "members": [{"member": "HfO2", "r²SCAN+rVV10": 7.74, "one-shot HSE06": 8.48}, {"member": "ZrO2", "r²SCAN+rVV10": 7.57, "one-shot HSE06": 8.3}, {"member": "Hf0.5Zr0.5O2", "r²SCAN+rVV10": 7.66, "one-shot HSE06": 8.4}], "agreement": {"margin": 0.05, "one-shot HSE06 against r²SCAN+rVV10": {"on_each_member's_sign": {"agree": 3, "disagree": 0}, "on_each_pair's_order": {"agree": 3, "disagree": 0}, "mean_difference": 0.737, "mean_absolute_difference_as_percent_of_the_mean_size": 9.6, "mean_absolute_difference_in_changes_between_members_as_percent_of_their_mean_size": 5.9}}}, {"quantity": "the mean surface stress, in N/m", "methods_and_checks": ["Single points, in VASP unless another code is named, on r²SCAN+rVV10 structures that the learned potential PET-MAD searched, at 0 K with static nuclei. One-shot HSE06 is HSE06's energy and levels on r²SCAN+rVV10's orbitals, without self-consistency. It hasn't been checked against measurements. A search with twice the effort, from another seed, found a lower form, by over 0.02 J/m², in 0 of 40 bare films that keep their phase. The largest gain was 0.00 J/m², or 0% of their mean surface energy. The records give the forms so found, but a film with no such start may have missed as much."], "members": [{"member": "HfO2", "r²SCAN+rVV10": 3.56}, {"member": "ZrO2", "r²SCAN+rVV10": 3.57}, {"member": "Hf0.5Zr0.5O2", "r²SCAN+rVV10": 3.78}]}]}